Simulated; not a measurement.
{"formula": "C24H26O6S2", "space_group": "P-1", "property": "orbital make-up of the electronic states", "method": {"name": "r²SCAN+rVV10, with Löwdin's projections of the states", "program": "our DFT code", "known_error": "In our tests on 61 crystals, our DFT code and VASP agreed within 0.05 eV on a centre and 1 point on a share nine times in ten, but another choice of orbitals often changes a share by 10 to 60% of itself, and typically moves a centre by 0.1 eV, or by 0.3 for an early metal's d and 0.7 for a metal's p."}, "notes": ["Our DFT code projects the states on free atoms' orbitals, made orthogonal by Löwdin's method, and our own script averages over energy, so counts and shares are approximate.", "A shell's centre is the mean energy of the middle 80% of its filled states, over all its element's atoms, and its marks are the means around their 10% and 90% points. Its count includes its share of the bonds, so a formally empty shell has one too.", "What a shell has below the lowest energy that is counted, as in the 2s bands of N, O and F, is left out, so its count can be short.", "Energies are from the valence-band top, and states are counted down to −12 eV. A shell may have gaps between its marks, so its centre is a mean and needn't be a level. Weight in a distant band can pull a mark far out, and the centre too.", "The shares of the highest filled and the lowest empty state are means over any states that are degenerate with them. Those within 0.3 eV can differ, since a flatter band nearby can outweigh that state.", "The rest of the states lies in shells that aren't named, such as most elements' outer s, or in no orbital, as between the atoms.", "The remaining notes are on the crystal's structure and ground state.", "In a crystal of molecules, the gap in r²SCAN+rVV10 was typically 35 to 45% narrower than by G₀W₀ in our tests."], "structure": {"cell": {"a": 6.479, "b": 8.462, "c": 10.301, "alpha": 97.56, "beta": 97.71, "gamma": 95.52}, "sites": [["C", "2i", 0.0233, 0.2506, 0.044], ["C", "2i", 0.1389, 0.528, 0.6873], ["C", "2i", 0.1845, 0.0407, 0.6701], ["C", "2i", 0.1836, 0.6646, 0.63], ["C", "2i", 0.3009, 0.4543, 0.7484], ["C", "2i", 0.3413, 0.0102, 0.5791], ["C", "2i", 0.397, 0.134, 0.5094], ["C", "2i", 0.3915, 0.7294, 0.6329], ["C", "2i", 0.3986, 0.7964, 0.0092], ["C", "2i", 0.4474, 0.349, 0.309], ["C", "2i", 0.4449, 0.8716, 0.5698], ["C", "2i", 0.4917, 0.4854, 0.2515], ["H", "2i", -0.0093, 0.798, 0.8644], ["H", "2i", -0.002, 0.6223, 0.9454], ["H", "2i", -0.0225, 0.4773, 0.6837], ["H", "2i", 0.0534, 0.845, 0.3067], ["H", "2i", 0.0577, 0.7203, 0.58], ["H", "2i", 0.1731, 0.2297, 0.012], ["H", "2i", 0.2646, 0.3487, 0.7941], ["H", "2i", 0.2858, 0.3007, 0.3079], ["H", "2i", 0.3207, 0.2421, 0.5226], ["H", "2i", 0.3651, 0.5463, 0.2086], ["H", "2i", 0.3907, 0.6659, -0.0017], ["H", "2i", 0.3925, 0.8376, 0.9128], ["H", "2i", 0.4624, 0.146, 0.9235], ["O", "2i", 0.0354, 0.121, 0.6218], ["O", "2i", 0.1731, 0.7697, 0.2004], ["O", "2i", 0.1989, 1.0026, 0.7817], ["S", "2i", 0.1776, 0.8577, 0.0809]], "relaxed_in": "r²SCAN+rVV10", "starting_structure": "a measured one, of the deuterated compound, from the Crystallography Open Database"}, "values": {"filled_shells": {"C 2p": {"electrons_per_atom": 2.8, "centre_eV": -4.67, "lower_mark_eV": -8.8, "upper_mark_eV": -1.0}, "H 1s": {"electrons_per_atom": 0.6, "centre_eV": -5.61, "lower_mark_eV": -9.6, "upper_mark_eV": -3.0}, "O 2p": {"electrons_per_atom": 4.7, "centre_eV": -3.63, "lower_mark_eV": -7.7, "upper_mark_eV": -0.9}, "S 3p": {"electrons_per_atom": 2.7, "centre_eV": -4.58, "lower_mark_eV": -6.6, "upper_mark_eV": -0.6}}, "shares_within_0.3_eV_of_the_valence_band_top_percent": {"C 2p": 95, "O 2p": 3, "the rest": 1}, "shares_within_0.3_eV_of_the_conduction_band_bottom_percent": {"C 2p": 80, "O 2p": 15, "H 1s": 1, "the rest": 4}, "shares_of_the_highest_filled_state_percent": {"C 2p": 95, "O 2p": 3, "the rest": 1}, "shares_of_the_lowest_empty_state_percent": {"C 2p": 79, "O 2p": 15, "H 1s": 1, "the rest": 4}}, "ground_state": {"method": "r²SCAN+rVV10", "program": "our DFT code", "energy_above_hull_meV_per_atom": 170, "magnetic_order": "none"}, "notes_on_the_results": {"notes": ["The remaining notes are on the crystal's structure and ground state.", "Its volume ends 8% smaller than in the measured structure from which it began. The calculation leaves out thermal and zero-point expansion."]}, "run_times": {"this_property": ["Our DFT code, r²SCAN+rVV10 single point with density of states (58 atoms, 36 k-points, 378-point k-mesh for the density of states): 2.2 min on 16 vCPUs (AMD EPYC)."]}}